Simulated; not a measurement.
{"formula": "BiIn2SbTe4", "space_group": "P2/m", "property": "Seebeck coefficient against doping and temperature", "of": {"carriers": "electrons"}, "method": {"name": "Boltzmann equation at a constant relaxation time, on HSE06's bands with spin–orbit coupling, as our own script fitted them to its levels and r²SCAN's", "program": "The DFT code and BoltzTraP2 26.3.1", "known_error": "In our tests on five undoped semimetals at 300 K, it had the wrong sign in two, and missed the measured coefficients by 8 to 79 μV/K, while it gave another, Fe₂VAl, a false gap of about 1 eV. In later tests with the DFT code on ScAs and WSi₂, whose bands overlap by over 1 eV, it had the right signs, and missed their small coefficients by up to 7 μV/K. In our tests on 16 doped crystals with gaps under 1 eV in r²SCAN, it missed 66 measured coefficients by 20 μV/K in the median, and nine in ten by under 70."}, "notes": ["BoltzTraP2 interpolated the bands from 834 k-points that symmetry leaves distinct, and misses further points near the edges by about 17 meV.", "Each mass is that of one parabolic band with as many electrons and the same conductivity or Seebeck coefficient. Those are of the electrons alone, and count the undoped crystal's own among them.", "The values without an axis are for grains of all orientations side by side. In so low a symmetry the axes are the conductivity's principal ones, which are found anew at each doping and temperature.", "While one sign of carrier conducts, the coefficient depends on how the relaxation time changes with energy, and not on its length. The second set of values has scattering in proportion to the density of states, which in doped crystals missed measurements by more, nearly always falling short, and sometimes had the wrong sign. Among undoped semimetals it had the measured sign in CoSi, NbP, NbAs, TaAs and ScAs, but on r²SCAN's bands not in Fe₂VAl.", "Doping only moves the Fermi level in the static crystal's bands, which is crude at 10²¹ per cm³. Phonon drag and polarons are left out, and whether the crystal can be so doped or so heated isn't calculated."], "caution": "Some of these results are doubtful; see the notes after them.", "values": {"seebeck_coefficient_microvolt_per_K": null}, "structure": {"cell": {"a": 7.767, "b": 4.486, "c": 7.802, "beta": 109.41}, "sites": [["Bi", "1a", 0, 0, 0], ["In", "1f", 0, 0.5, 0.5], ["In", "1g", 0.5, 0, 0.5], ["Sb", "1e", 0.5, 0.5, 0], ["Te", "2m", 0.2565, 0, 0.7588], ["Te", "2n", 0.252, 0.5, 0.2438]], "relaxed_in": "r²SCAN+rVV10", "starting_structure": "a calculated one from the Alexandria database"}, "ground_state": {"method": "r²SCAN+rVV10", "program": "dft", "energy_above_hull_meV_per_atom": 84, "magnetic_order": "none"}, "notes_on_the_results": {"notes": ["The interpolation misses further points near the edges by about 17 meV, which is more than our check allows. So the figures are only a guide, and aren't counted as this crystal's values.", "The bands are r²SCAN's, corrected by a fit to HSE06's own levels at 50 k-points. Near the edges the fit misses a point that is left out of it by about 9 meV, on average.", "The bands have an overlap of 0.06 eV, against an overlap of 0.06 eV in r²SCAN with spin–orbit coupling. A narrow gap or an overlap can change much with the method, and these results with it. HSE06 was made self-consistent on a thin k-mesh, which can widen a narrow gap by about 0.05 eV.", "Within 0.3 eV of their bottom, the conduction bands have minima at a point near k = (0.15, 0.01, −0.15) (2 valleys), at a point near k = (0.4, 0.39, −0.5) (4 valleys, 0.07 eV higher), at a point near k = (0.42, 0, −0.25) (2 valleys, 0.07 eV higher), at a point near k = (0.21, 0.2, 0.4) (4 valleys, 0.10 eV higher) and further off at other points. Here k is in the reciprocal axes of the conventional cell. Valleys with a barrier of under 15 meV between them count as one.", "If the real crystal has a gap, even HSE06 may leave it too narrow or closed, since the structure was relaxed without one, which can move the bonds that set it.", "The undoped crystal's own electrons and holes change the coefficient by 10 μV/K or more up to 10²⁰ per cm³ at 300 K, up to 10²⁰ at 600 K and up to 10²¹ at 900 K, and the second set's often at heavier doping and lower temperature too. Those values, of which some even have their sign reversed, hang on the overlap, and on giving electrons and holes the same relaxation time.", "The undoped values hang on the overlap, and the coefficient above all on the assumption that electrons and holes have the same relaxation time.", "The highest power factor is sought among the dopings of 10¹⁷ to 10²¹ per cm³ that give the coefficient the carriers' own sign, and leave the Fermi level within 0.5 eV of the overlap. At 900 K it is still rising at one of those limits. At 300 K its coefficient is under 100 μV/K in size, so the carriers' own conduction of heat would leave a poor thermoelectric.", "The remaining notes are on the crystal's structure and ground state.", "The ground state's bands, in r²SCAN+rVV10, touch or overlap only slightly, and that functional can close a real gap.", "Spin–orbit coupling takes the ground state's density of states at the Fermi level from 0.04 to 0.09 per eV per atom."]}, "run_times": {"this_property": ["r²SCAN single point (8 atoms, 36 k-points): 13 s on 4 vCPUs (Intel Xeon).", "r²SCAN single point (8 atoms, 336 k-points): 12 s on 16 vCPUs (Intel Xeon).", "r²SCAN single point with band energies (8 atoms, 168 k-points, bands at 265 k-points): 16 s on 16 vCPUs (Intel Xeon).", "r²SCAN single point with band energies, 2 runs (8 atoms, 168 k-points): 31 s (bands at 10 k-points) and 52 s (bands at 42 k-points) on 4 vCPUs (Intel Xeon).", "r²SCAN+SOC single point with band energies, 13 runs (8 atoms, 224 k-points): from 29 s (bands at 54 k-points) to 1.8 min (bands at 90 k-points) on 16 vCPUs, summing to 12 min.", "Gaussian-process model of a hybrid's correction to the bands, 4 runs: 2 to 3 s each on 4 vCPUs (AMD EPYC), summing to 9 s.", "HSE06+SOC single point with band energies, 3 runs (8 atoms, 18 k-points, light settings): from 67 s (bands at 12 k-points) to 2.6 min (bands at 18 k-points) on 16 vCPUs (Intel Xeon), summing to 5.6 min.", "BoltzTraP2, band interpolation and Boltzmann transport (8 atoms, 8 bands, 834 irreducible k-points): 26 s on 4 vCPUs (AMD EPYC).", "BoltzTraP2, band interpolation and search for valleys (8 atoms, 8 bands, 834 irreducible k-points): 22 s on 4 vCPUs (AMD EPYC).", "Together these used 5.0 vCPU-hours."]}}